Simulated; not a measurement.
{"formula": "Co3Ni", "space_group": "Pmmn", "property": "optical response and colour of a metal", "method": {"name": "r²SCAN", "program": "dft", "known_error": "In our tests on 21 metals, its reflectance near 633 nm missed the measured one by 4 percentage points in the median, but by 19 to 28 in copper, TiN and AuAl₂, and in an earlier test by 38 in VN."}, "notes": ["The spectrum is that of independent particles, without local fields or spin–orbit coupling. The free electrons' damping isn't calculated, but taken as 0.1 eV. The transitions between bands are smeared by 0.1 eV, and their lifetimes, which would smooth peaks and dips, are left out.", "A reflectance is a flat surface's at normal incidence, and the colour is that of its mirror reflection in daylight. They and ε are means over polarisations. The film is free-standing and has that mean ε, and the sunlight is AM1.5G. The sphere is far smaller than the wavelength, and a value for a range is a mean over photon energy.", "These are the figures of the magnetic order that is given, and can change much with that order. The plasma energy and colour can be far off if the moments are false.", "The lowest plasmon is taken as the first energy at which ε₁ rises through zero with an ε₂ under 2, or under 5 if that zero is sharp.", "The remaining notes are on the crystal's structure and ground state.", "r²SCAN puts the magnetic metals Cr, Fe and Co too low in energy beside many of their compounds, so one that has been made can seem unstable, most of all where that element is among its competing phases.", "r²SCAN can give a metal moments that are too large, or that the real one lacks, and can choose the wrong order."], "caution": "The crystal's structure or ground state is in some doubt; see the notes after the results.", "structure": {"origin_choice": 2, "cell": {"a": 3.999, "b": 4.961, "c": 4.271}, "sites": [["Co", "2a", 0.25, 0.25, 0.17], ["Co", "4e", 0.25, 0.502, 0.6671], ["Ni", "2b", 0.25, 0.75, 0.1691]], "relaxed_in": "r²SCAN", "starting_structure": "a calculated one from the Alexandria database"}, "values": {"unscreened_plasma_energy_of_free_electrons_eV": 6.43, "least_unscreened_plasma_energy_over_polarisations_eV": 6.32, "polarisation_of_plasmon_and_onset": "none, as they are those of the mean ε", "lowest_plasmon_eV": null, "interband_onset_eV": null, "reflectance_percent": {"450 nm": 68, "550 nm": 71, "633 nm": 68, "650 nm": 67}, "permittivity_at_633_nm": {"ε1": -9.7, "ε2": 39}, "interband_ε2": {"0.5 eV": 44, "0.75 eV": 33, "1 eV": 27, "1.25 eV": 36, "1.5 eV": 44, "2 eV": 38, "3 eV": 15, "5 eV": 4.1}, "plasmonic_quality_−ε1/ε2_at_633_nm": 0.25, "colour_CIELAB": {"L*": 87, "a*": -1, "b*": 2, "C*": 2}, "sunlight_absorbed_by_an_opaque_piece_percent": 31, "daylight_through_a_10_nm_film_percent": 12, "width_of_hyperbolic_range_eV": 0.0, "absorption_of_a_small_sphere_in_water_um2_per_um3": {"400 to 700 nm": 10, "700 to 1350 nm": 3.6}, "mean_interband_ε2_from_800_to_2500_nm": 35}, "ground_state": {"method": "r²SCAN", "program": "dft", "energy_above_hull_meV_per_atom": 6, "magnetic_order": "ferromagnetic"}, "notes_on_the_results": {"notes": ["The free electrons' plasma energy is 6.43 eV (6.6 along a, 6.3 along b and 6.4 along c). The mean ε₁ first rises through zero at 1.16 eV, but with an ε₂ of 33 that is too damped to count as a plasmon. The mean ε has no plasmon up to 24 eV.", "Up to 8 eV, the mean ε₂ of the transitions between bands has local peaks of 44 at 1.5 eV and 6.7 at 7.0 eV. It is already over 1 at 0.3 eV, the lowest energy that is looked at, so no onset is given.", "At 633 nm, depending on the polarisation, it reflects 69% along a, 69% along b and 67% along c, a contrast of 2 points.", "The absorption of a small sphere of it in water has no strong, clear peak between 0.5 and 5 eV, but rises to 124 μm² per μm³ by 5 eV. The sphere's plasmon needs ε₁ near −3.5 and a small ε₂.", "From 1.29 eV to 1.55 eV, ε₁ is negative for one polarisation and positive for another, and that is the widest of several such stretches. But to count as hyperbolic it has to be larger in size than ε₂ in both, and no such range is 0.05 eV wide. Within that stretch it comes nearest at 1.43 eV, where ε is −6.0 + 46i along a, 5.9 + 44i along b and −1.0 + 47i along c.", "The remaining notes are on the crystal's structure and ground state.", "The crystal lies 6 meV per atom above another structure of this formula, one from the Materials Project in space group P6_3/mmc."]}, "run_times": {"this_property": ["r²SCAN single point with independent-particle optics (8 atoms, 1,008 k-points, 69 empty bands, spin-polarised): 20 min on 16 vCPUs (AMD EPYC)."]}}